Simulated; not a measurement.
{"subject": "Diffusion of one Co adatom on Cu(111) with a quarter monolayer of N", "series": ["Adatoms on Cu(111) with a quarter monolayer of N, in which the adatom changes", "Co adatoms on Cu(111), with a quarter monolayer of an adsorbate, in which the adsorbate changes"], "substrate": "The cell has Cu₆₄N₄ and one adatom, in 10.07 × 10.07 Å at 60°, and is 22.9 Å high. It was cut from the fcc crystal (a = 3.561 Å in r²SCAN+rVV10), with close-packed rows along x, and its lowest 32 atoms are held. The added element's arrangement is a chosen model, p(2×2) and begun in the fcc hollows, and wasn't compared with others, such as mixed, clustered or misfitted ones. The clean slab was relaxed in each semilocal method, also from one random shake, which found nothing lower by over 0.02 eV. No other reconstruction was tried, whatever the real face does.", "method": {"r²SCAN+rVV10": "Plane-wave PAW in the DFT code, with a cutoff of 510 eV (the middle of a smooth one), 3 × 3 k-points centred on Γ, Gaussian smearing of 0.15 eV extrapolated to zero, and a dipole correction. Spin is collinear, with a free moment. Each site and saddle is converged to 0.03 eV/Å on DFT's own forces, and each saddle's DFT curvature along its path is negative or nearly zero, unless a doubt says otherwise. Forces had an SCF tolerance of 1e-6 eV an atom, which is looser than the default. Each energy had the default, and the program's search for lower electronic states.", "PBEsol": "Converged in the same way at its own lattice constant (+0.1%), with a cutoff of 510 eV. r²SCAN+rVV10's points didn't give its barriers, so it had a search of its own, from those paths.", "RPBE": "Converged in the same way at its own lattice constant (+3.2%), with a cutoff of 510 eV. r²SCAN+rVV10's points didn't give its barriers, so it had a search of its own, from those paths.", "search": "The learned potential PET-OMat-S v1.0.0, corrected to this case's 35 r²SCAN+rVV10 points, proposed the structures. From 9 unlike places it found 5 sites and traced 13 paths between sites. Exchange with the surface's atoms isn't covered. Every energy here is DFT's, but which sites a saddle joins, and the stability of each point in other directions, rest on that corrected potential.", "left_out": "The energies have no zero-point or thermal part, and no spin–orbit coupling. The cell is neutral, and the surface has no defects but those named."}, "known_errors": ["No measurement on a strained, capped, alloyed or partly covered metal was compared. Against 87 measured barriers on flat faces, mostly of metals, r²SCAN+rVV10's median error is 26% (0.08 eV), more often too high than too low, which misses our mark of 20%. Between cases that share an adatom or a substrate and differ by over 0.1 eV, it has the right order in 169 of 186 pairs, with a mean error of 47% of the mean difference. The measurements have errors too, and those of different laboratories sometimes differ severalfold. On the 67 that all three have, the median errors are 25% in r²SCAN+rVV10, 26% in PBEsol and 19% in RPBE.", "Against 26 measured adsorption energies of metal atoms, nearly all on metals, r²SCAN+rVV10's median error is 26% (0.53 eV; always guessing the measured median gives 15%), and it binds too strongly in 21. That misses our mark of 10%.", "A harder search from other starts, begun on another potential, was made for 24 random cases of this sort. It changed none of 31 barriers by over 0.03 eV, and 2 more had a value in only one of the searches. Rearranged structures are only met by chance, and it met one over 0.1 eV below the usual search's lowest in 1 of those cases. In one its lowest site was 1.6 eV (20%) higher.", "In 15 random cases on flat metals, two more layers with a finer k-mesh and more vacuum changed barriers by a mean of 0.01 eV (2% of their mean size) and at most 0.03 eV, and adsorption energies by a mean of 0.04 eV (1% or less of their mean size) and at most 0.14 eV. In 1 case the larger cell gave no barrier. In one more the two cells' lowest sites were unlike structures, 2.8 eV apart.", "In 11 random cases on flat metals, a wider cell changed barriers by a mean of 0.01 eV (3% of their mean size) and at most 0.07 eV, and adsorption energies by a mean of 0.04 eV (1% of their mean size) and at most 0.11 eV. In one more the two cells' lowest sites were unlike structures, 1.1 eV apart."], "meanings": "An adsorption energy is from the clean slab and the free atom, and is negative where the atom binds. A barrier for hopping is the highest saddle on the lowest route that was found from the adatom's lowest site to a copy of it, less that site's energy. A structure counts as rearranged, and not as a site, if an atom of the slab has left its place, or if the adatom lies over 2 Å below where it would touch the slab from above (by covalent radii). The capping N isn't counted in that height, so a site may lie between the caps or under them. At a site the N may have moved to the next hollow, but not off the slab.", "doubts": ["Some of these results are doubtful; see the notes after them."], "energies_eV": {"barrier for hopping, in the easiest direction": {"r²SCAN+rVV10": 0.848, "PBEsol": 0.966, "RPBE": 0.847}, "adsorption energy": {"r²SCAN+rVV10": -5.219, "PBEsol": -6.066, "RPBE": -4.663}, "adsorption energy in the rearranged structure": {"r²SCAN+rVV10": -5.553}}, "agreement_between_methods": ["The barrier for hopping spans 0.119 eV among these 3 methods, or 13% of their mean size.", "The adsorption energy spans 1.403 eV among these 3 methods, or 26% of their mean size.", "They agree on the sign of each energy that more than one of them gives."], "routes_in_r²SCAN+rVV10": {"barrier for hopping, in the easiest direction": "Routes of this height span the whole plane. On the corrected potential one of them has 5 moves, of 2.4, 0.1, 1.3, 1.3 and 0.1 Å, and advances by (2.5, 4.3) Å. A move of under 0.3 Å is the surface's own rearrangement, such as a dimer's flip."}, "sites_and_saddles_in_r²SCAN+rVV10": {"lowest site": {"nearest_neighbours_A": "1 N at 1.79, 1 N at 1.81, 1 Cu at 2.36, 1 Cu at 2.40, 1 Cu at 2.74, 1 Cu at 2.80", "height_over_the_clean_slab's_outermost_atom_A": 0.75, "most_displaced_atom_of_the_slab": "N, by 1.66 Å, with its neighbours 1 Co at 1.79, 1 Cu at 1.91, 1 Cu at 1.93, 1 Cu at 1.95 Å", "adatom's_Bader_charge_e": 0.89, "adatom's_Hirshfeld_moment_muB": 2.18, "cell's_moment_muB": 2.8, "change_in_the_work_function_eV": -0.68, "atoms_around_the_adatom_A": "Co 0.00 0.00 0.00; N 1.65 0.43 -0.52; N -1.69 -0.32 -0.55; Cu -0.66 -1.16 -1.95; Cu 0.62 1.28 -1.93; Cu 1.87 -1.05 -1.71; Cu -1.88 1.19 -1.70; Cu 3.08 1.13 -1.63; Cu -3.15 -0.98 -1.61; Cu 0.64 -3.19 -1.76; Cu -0.70 3.36 -1.76; Cu -0.64 0.43 -3.88; Cu -1.92 -3.23 -1.86"}, "saddle of the hop": {"energy_over_the_lowest_site_eV": 0.848, "nearest_neighbours_A": "2 N at 1.72, 1 Cu at 2.30", "height_over_the_clean_slab's_outermost_atom_A": 1.02, "most_displaced_atom_of_the_slab": "N, by 2.42 Å, with its neighbours 1 Co at 1.72, 1 Cu at 1.87, 1 Cu at 1.93, 1 Cu at 2.13 Å", "adatom's_Bader_charge_e": 1.0, "adatom's_Hirshfeld_moment_muB": 1.89, "cell's_moment_muB": 2.44, "change_in_the_work_function_eV": -1.0, "adatom's_rough_share_of_the_motion_along_the_path": 0.69, "atoms_around_the_adatom_A": "Co 0.00 0.00 0.00; N -1.37 0.69 -0.78; N 1.38 0.66 -0.79; Cu 0.02 0.05 -2.30; N 0.05 -2.70 -0.92; Cu -1.30 -2.09 -2.02; Cu 1.32 2.21 -1.94; Cu -1.31 2.23 -1.94; Cu 1.39 -2.11 -2.02; Cu -2.59 0.05 -2.04; Cu 2.64 0.03 -2.01"}, "other site 1": {"energy_over_the_lowest_site_eV": 0.217, "nearest_neighbours_A": "3 N at 1.72, 1 Cu at 2.30", "height_over_the_clean_slab's_outermost_atom_A": 0.96, "most_displaced_atom_of_the_slab": "N, by 1.35 Å, with its neighbours 1 Co at 1.72, 2 Cu at 1.90 Å", "adatom's_Bader_charge_e": 1.09, "adatom's_Hirshfeld_moment_muB": 0.6, "cell's_moment_muB": 1.02, "change_in_the_work_function_eV": -0.7, "atoms_around_the_adatom_A": "Co 0.00 0.00 0.00; N 1.38 -0.80 -0.64; N 0.00 1.59 -0.64; N -1.38 -0.79 -0.65; Cu 0.00 0.00 -2.30; Cu 2.55 -0.03 -1.92; Cu 1.30 -2.20 -1.92; Cu 1.25 2.23 -1.92; Cu -1.25 2.23 -1.92; Cu -1.30 -2.20 -1.92; Cu -2.56 -0.03 -1.92"}, "rearranged structure": {"energy_over_the_lowest_site_eV": -0.334, "nearest_neighbours_A": "1 N at 1.69, 1 N at 1.77, 1 N at 1.80, 1 Cu at 2.31, 1 Cu at 2.37, 1 Cu at 2.49", "height_over_the_clean_slab's_outermost_atom_A": 0.65, "most_displaced_atom_of_the_slab": "N, by 2.80 Å, with its neighbours 1 Co at 1.80, 1 Cu at 1.91, 1 Cu at 1.92, 1 Cu at 2.05 Å", "adatom's_Bader_charge_e": 0.99, "adatom's_Hirshfeld_moment_muB": 1.03, "cell's_moment_muB": 1.32, "change_in_the_work_function_eV": -0.65, "atoms_around_the_adatom_A": "Co 0.00 0.00 0.00; N -1.64 0.38 -0.07; N 0.22 -1.72 -0.34; N 1.09 1.36 -0.46; Cu -0.05 1.17 -1.99; Cu -1.73 -1.57 -0.35; Cu 1.40 -1.13 -1.73; Cu -2.48 1.11 -1.58; Cu 2.62 1.04 -1.56; Cu 0.05 -3.20 -1.56; Cu 1.31 3.12 -1.49; Cu -1.20 3.35 -1.75; Cu -1.24 0.33 -3.81; Cu 1.33 0.35 -3.78; Cu 0.05 -1.81 -3.75"}}, "in_the_other_searches": {"PBEsol": {"lowest site": {"nearest_neighbours_A": "3 N at 1.71, 1 Cu at 2.29", "size_of_the_adatom's_moment_muB": 0.0}, "saddle of the easiest hop": {"nearest_neighbours_A": "1 N at 1.70, 1 N at 1.74, 1 Cu at 2.29, 1 Cu at 2.34, 1 Cu at 2.65", "size_of_the_adatom's_moment_muB": 0.0}}, "RPBE": {"lowest site": {"nearest_neighbours_A": "3 N at 1.73, 1 Cu at 2.35", "size_of_the_adatom's_moment_muB": 0.0}, "saddle of the easiest hop": {"nearest_neighbours_A": "1 N at 1.70, 1 N at 1.75, 1 Cu at 2.34", "size_of_the_adatom's_moment_muB": 1.34}}}, "clean_surface": {"work_function_eV": {"r²SCAN+rVV10": 5.97, "PBEsol": 5.91, "RPBE": 5.65}, "top_layer's_d_band_centre_from_the_Fermi_level_eV": {"r²SCAN+rVV10": {"Cu": -2.98}}}, "free_atom": {"moment_muB": {"r²SCAN+rVV10": 3.0, "PBEsol": 3.0, "RPBE": 3.0}}, "notes_on_the_results": {"doubts": ["PBEsol converged on a lower saddle than the one given, which the search's last paths don't include, so it may have missed a lower route.", "The search met a structure in which the atom has gone beneath the surface, or displaced or reacted with its atoms, and which is 0.33 eV lower in r²SCAN+rVV10, 0.51 eV lower in PBEsol and 0.48 eV lower in RPBE. So any barriers are those of a metastable adatom, and the barrier to that structure, which wasn't calculated, may be lower.", "In PBEsol and RPBE a path between sites that is lower than the hop leads down into a rearranged structure, on the corrected potential. It wasn't counted as a hop, so the atom may well sink or react before it hops, and no rates are given.", "The methods give the adatom unlike spins at its lowest site, with 2.2 μB in r²SCAN+rVV10, 0.0 μB in PBEsol and 0.0 μB in RPBE."]}, "run_times": ["r²SCAN+rVV10 relaxation of a bulk metal in the DFT code (1 atoms): 8 s on 8 vCPUs (AMD EPYC).", "r²SCAN+rVV10 relaxation of a clean slab (68 atoms): 504 s on 16 vCPUs (AMD EPYC).", "search for sites and paths on the learned potential PET-OMat-S v1.0.0 (69 atoms): 80 s on 8 vCPUs (Intel Xeon).", "r²SCAN+rVV10 single points that steer the search in the DFT code, 6 runs (69 atoms): 331 to 617 s each on 16 vCPUs (AMD EPYC, AMD EPYC 9755, Intel Xeon Platinum 8488C).", "search for sites and paths on the learned potential PET-OMat-S v1.0.0, corrected to the DFT points so far, 10 runs (69 atoms): 175 to 1,206 s each on 8 vCPUs (AMD EPYC, Intel Xeon).", "r²SCAN+rVV10 points that settle a minimum, and its search for lower states, in the DFT code, 3 runs (69 atoms): 1,537 to 2,071 s each on 16 vCPUs (Intel Xeon).", "r²SCAN+rVV10 points that settle a saddle, and its search for lower states, in the DFT code, 3 runs (69 atoms): 1,124 to 3,622 s each on 16 vCPUs (AMD EPYC, Intel Xeon).", "r²SCAN+rVV10 single point of a clean slab, with the search for lower states, in the DFT code (68 atoms): 404 s on 16 vCPUs (AMD EPYC).", "r²SCAN+rVV10 states of a free atom in the DFT code (1 atoms): 152 s on 8 vCPUs (AMD EPYC).", "r²SCAN+rVV10 single points for the adatom's vibrations in the DFT code, 2 runs (69 atoms): 1,223 to 1,426 s each on 16 vCPUs (AMD EPYC 9755).", "PBEsol relaxation of a bulk metal in the DFT code (1 atoms): 7 s on 8 vCPUs (AMD EPYC).", "PBEsol relaxation of a clean slab, 2 runs (68 atoms): 18 to 267 s each on 16 vCPUs (AMD EPYC).", "PBEsol single point of a clean slab, with the search for lower states, in the DFT code (68 atoms): 229 s on 16 vCPUs (AMD EPYC).", "PBEsol states of a free atom in the DFT code (1 atoms): 52 s on 8 vCPUs (AMD EPYC).", "PBEsol points that settle a minimum, and its search for lower states, in the DFT code, 3 runs (69 atoms): 558 to 1,067 s each on 16 vCPUs (AMD EPYC, Intel Xeon).", "PBEsol points that settle a saddle, and its search for lower states, in the DFT code, 3 runs (69 atoms): 590 to 1,043 s each on 16 vCPUs (AMD EPYC, Intel Xeon).", "PBEsol single points that steer the search in the DFT code, 3 runs (69 atoms): 136 to 469 s each on 16 vCPUs (AMD EPYC, AMD EPYC 9755, Intel Xeon).", "RPBE relaxation of a bulk metal in the DFT code (1 atoms): 6 s on 8 vCPUs (AMD EPYC).", "RPBE relaxation of a clean slab, 2 runs (68 atoms): 33 to 232 s each on 16 vCPUs (AMD EPYC).", "RPBE single point of a clean slab, with the search for lower states, in the DFT code (68 atoms): 270 s on 16 vCPUs (AMD EPYC).", "RPBE states of a free atom in the DFT code (1 atoms): 26 s on 8 vCPUs (AMD EPYC).", "RPBE points that settle a minimum, and its search for lower states, in the DFT code, 4 runs (69 atoms): 382 to 1,218 s each on 16 vCPUs (AMD EPYC, Intel Xeon).", "RPBE points that settle a saddle, and its search for lower states, in the DFT code, 4 runs (69 atoms): 425 to 771 s each on 16 vCPUs (AMD EPYC).", "RPBE single points that steer the search in the DFT code, 4 runs (69 atoms): 114 to 578 s each on 16 vCPUs (AMD EPYC, Intel Xeon)."]}